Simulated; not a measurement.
{"formula": "KCuPu2Cl8", "space_group": "P-1", "property": "relaxed structure and formation energy", "method": {"name": "r²SCAN+rVV10", "program": "dft", "known_error": "On compounds of Pa to Cm in our tests, with or without rVV10, it missed over 50 measured formation enthalpies by 0.07 to 0.08 eV per atom and 147 volumes by 2.2% on average."}, "notes": ["A learned potential took the relaxation's first steps, and DFT finished it. No distortion of lower symmetry was looked for, except any that an order of spins or orbitals brings, so the crystal may be unstable against one.", "The values with spin–orbit coupling rest on a further run, with no atom moved and the spins started along c. All the others leave it out. With Pa to Cm we haven't tested the coupling's effect on the formation energy against measurement, and it can differ much between functionals and between programs.", "The hull is built from a list of measured and predicted phases of these elements, in the same method. Most of those were relaxed by a learned potential and then loosely by DFT, which in a few left the potential's cell as it was.", "In our tests the cohesive energies of 22 transition metals missed by 0.4 eV per atom on average, and a compound carries its elements' errors in proportion.", "In our tests the cohesive energies of Th to Cm missed by up to 1 eV per atom.", "The density takes Pu's mass number as 244.", "A label such as Cl1 counts that element's sites, in the structure's order.", "The formation energy is relative to bcc K, fcc Cu, distorted δ-Pu (not its usual form, antiferromagnetic in r²SCAN+rVV10, unlike the real metal) and Cl₂ molecules.", "Our list of phases has no other structure of this formula, so none was compared.", "r²SCAN binds monovalent Cu in halides too weakly against divalent Cu and the metal, by 0.3 to 0.5 eV for each Cu atom in our tests against measurement. So it makes the real CuCl, CuBr and CuI unstable, and halides with less Cu too stable.", "A partly filled 5f shell has several states in r²SCAN, and a calculation can end in one that is up to 0.1 eV per atom above the lowest, with another gap and another ranking of the magnetic orders.", "The moments on plutonium are the spins alone, without the orbital moment, which opposes the spin and is usually as large or larger. The real moments on plutonium, and their order, may be quite different, or they may vanish. With five 5f electrons plutonium's real moment is about 1 μB at most, and with six it is zero, so a larger spin here doesn't mean a larger real moment.", "Plutonium has no stable isotope, so this crystal is radioactive.", "r²SCAN+rVV10 can choose the wrong magnetic order, or give one to a crystal that really has none."], "caution": "Some of these results are doubtful; see the notes after them.", "structure": {"cell": {"a": 5.164, "b": 7.211, "c": 8.828, "alpha": 98.01, "beta": 90.38, "gamma": 96.27}, "sites": [["K", "1a", 0, 0, 0], ["Cu", "1b", 0, 0, 0.5], ["Pu", "2i", 0.4396, 0.4768, 0.7417], ["Cl", "2i", 0.0392, 0.1734, 0.7136], ["Cl", "2i", 0.0418, 0.3708, 0.2372], ["Cl", "2i", 0.4601, 0.7346, 0.5347], ["Cl", "2i", 0.4633, 0.7314, 0.0187]], "relaxed_in": "r²SCAN+rVV10", "before_relaxation": {"source": "a calculated one from the Alexandria database", "space_group": "P-1", "cell": {"a": 6.667, "b": 8.003, "c": 8.364, "alpha": 98, "beta": 91.09, "gamma": 113.56}, "sites": [["K", "1a", 0, 0, 0], ["Cu", "1b", 0, 0, 0.5], ["Pu", "2i", 0.4957, 0.4731, 0.7422], ["Cl", "2i", 0.0534, 0.2146, 0.6993], ["Cl", "2i", 0.0793, 0.3517, 0.2313], ["Cl", "2i", 0.4693, 0.7134, 0.5502], ["Cl", "2i", 0.481, 0.7167, 0.0077]]}}, "values": {"formation_energy_eV_per_atom": -2.117, "energy_above_hull_meV_per_atom": 66, "cohesive_energy_eV_per_atom": 4.03, "band_gap_eV": 0.73, "gap_is_direct": true, "least_direct_gap_eV": 0.73, "density_g_per_cm3": 4.49, "volume_Å3_per_atom": 26.96, "magnetic_order": "ferromagnetic", "kind_of_order_is_decided_in_this_method": false, "net_moment_μB_per_formula_unit": 10.0, "formation_energy_with_spin_orbit_eV_per_atom": -2.093, "band_gap_with_spin_orbit_eV": 0.64, "dimensions_of_bonding": 3, "is_polar": false, "nearest_neighbours_Å": {"Cu–Cl": 2.11, "Pu–Cl": 2.77, "K–Cl": 2.97}, "neighbours": {"K": "8 Cl at 2.97 to 3.26 Å [KCl₈ cube]", "Cu": "2 Cl at 2.11 Å (180° apart)", "Pu": "7 Cl at 2.77 to 2.84 Å", "Cl1": "1 Cu at 2.11 Å, 1 Pu at 2.82 Å and 1 K at 2.97 Å", "Cl2": "2 Pu at 2.78 and 2.82 Å (135° apart) and 1 K at 3.14 Å", "Cl3": "2 Pu at 2.77 and 2.78 Å (104° apart)", "Cl4": "2 Pu at 2.83 and 2.84 Å (107° apart) and 2 K at 3.22 and 3.26 Å"}, "lowest_mixture_of_other_formulas": [{"formula": "PuCl3", "space_group": "P6_3/m", "share_of_atoms": 0.5, "formation_energy_eV_per_atom": -2.514, "structure_is_from": "the Materials Project"}, {"formula": "K2PuCl5", "space_group": "Pnma", "share_of_atoms": 0.333, "formation_energy_eV_per_atom": -2.459, "structure_is_from": "the Materials Project"}, {"formula": "Cu3Cl4", "space_group": "I-42m", "share_of_atoms": 0.146, "formation_energy_eV_per_atom": -0.725, "structure_is_from": "OQMD"}, {"formula": "Cu", "share_of_atoms": 0.021}], "energy_above_that_mixture_meV_per_atom": 66}, "notes_on_the_results": {"notes": ["The crystal's relaxation moved far from the starting structure.", "Through its 7 Cl, Pu shares edges with 2 Pu, and corners with 2 Pu. That count leaves out K and Cu.", "The crystal's strongest bonds, judged by their lengths, formed layers before its relaxation, and now form a three-dimensional network. A bond that joins them, Pu–Cl, has shortened from 4.58 to 2.82 Å.", "The magnetic order is undecided, since the lowest states are too close to rank with confidence.", "The band gap is direct, at the zone-boundary point k = (0.5, 0, 0). Both edges of the gap belong to the majority spin. r²SCAN puts the filled 5f levels of plutonium too high and the empty ones too low, so the real gap may be much wider than r²SCAN's, as it was by 1.5 to 2 eV in our tests of three dioxides. Here k is in the reciprocal axes of the conventional cell.", "Spin–orbit coupling changes the gap by at most a third, and on average narrows the direct gaps by under a third of the least one, so the bands are taken not to be inverted by it."]}, "run_times": {"relaxation_and_ground_state": ["The learned potential PET-OMat, first guess at the structure, which DFT may not use (12 atoms): 6 s on 4 vCPUs (AMD EPYC).", "r²SCAN+rVV10 single point, 32 runs (spin-polarised): from 24 s (24 atoms, 24 k-points, light settings) to 4.1 min (24 atoms, 20 k-points, light settings) on 16 vCPUs, summing to 48 min.", "r²SCAN+rVV10 relaxation, 2 runs (12 atoms, 60 k-points, spin-polarised): 2.4 min (2 steps) and 32 min (24 steps) on 16 vCPUs (Intel Xeon).", "r²SCAN+rVV10 single point with band energies, 4 runs (12 atoms, spin-polarised): from 72 s (40 k-points, bands at 16 k-points) to 2.6 min (120 k-points, bands at 241 k-points) on 16 vCPUs (Intel Xeon), summing to 8.4 min.", "r²SCAN+rVV10+SOC single point with band energies, 2 runs (12 atoms, 40 k-points): 11 min (bands at 16 k-points) and 21 min (with a search for the band edges over many further k-points) on 16 vCPUs (Intel Xeon).", "Together these used 33 vCPU-hours."]}}